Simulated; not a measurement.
{"formula": "La2Ir2Si", "space_group": "C2/c", "property": "optical response and colour of a metal", "method": {"name": "r²SCAN", "program": "dft", "known_error": "In our tests on 21 metals, its reflectance near 633 nm missed the measured one by 4 percentage points in the median, but by 19 to 28 in copper, TiN and AuAl₂, and in an earlier test by 38 in VN."}, "notes": ["The spectrum is that of independent particles, without local fields or spin–orbit coupling. The free electrons' damping isn't calculated, but taken as 0.1 eV. The transitions between bands are smeared by 0.1 eV, and their lifetimes, which would smooth peaks and dips, are left out.", "A reflectance is a flat surface's at normal incidence, and the colour is that of its mirror reflection in daylight. They and ε are means over polarisations. The film is free-standing and has that mean ε, and the sunlight is AM1.5G. The sphere is far smaller than the wavelength, and a value for a range is a mean over photon energy. The dip is the lowest clear local minimum from 390 to 750 nm, and its place is only rough.", "r²SCAN misplaces the f levels of La, so the transitions from or to them are unreliable.", "The lowest plasmon is taken as the first energy at which ε₁ rises through zero with an ε₂ under 2, or under 5 if that zero is sharp. The strongest peak of energy loss can lie far higher. Over 8 eV ε₁ often grazes zero, so the plasmon can be many eV wide, and another zero could have counted. Its energy hasn't been tested against measurement."], "values": {"unscreened_plasma_energy_of_free_electrons_eV": 2.55, "least_unscreened_plasma_energy_over_polarisations_eV": 2.2, "polarisation_of_plasmon_and_onset": "in the direction in which the crystal conducts best", "lowest_plasmon_eV": 13.03, "interband_onset_eV": null, "reflectance_percent": {"450 nm": 48, "550 nm": 47, "633 nm": 50, "650 nm": 51}, "permittivity_at_633_nm": {"ε1": 3.4, "ε2": 19}, "dip_in_reflectance": {"wavelength_nm": 490, "reflectance_percent": 46}, "interband_ε2": {"0.5 eV": 44, "0.75 eV": 39, "1 eV": 38, "1.25 eV": 29, "1.5 eV": 23, "2 eV": 19, "3 eV": 18, "5 eV": 9.5}, "colour_CIELAB": {"L*": 74, "a*": 2, "b*": 0, "C*": 3}, "sunlight_absorbed_by_an_opaque_piece_percent": 47, "daylight_through_a_10_nm_film_percent": 26, "width_of_hyperbolic_range_eV": 0.0, "absorption_of_a_small_sphere_in_water_um2_per_um3": {"400 to 700 nm": 12, "700 to 1350 nm": 4.9}, "mean_interband_ε2_from_800_to_2500_nm": 34}, "structure": {"cell": {"a": 9.921, "b": 5.814, "c": 7.757, "beta": 103.7}, "sites": [["La", "8f", 0.1515, 0.1359, 0.1487], ["Ir", "8f", 0.1245, 0.3642, 0.5092], ["Si", "4e", 0, 0.598, 0.25]], "relaxed_in": "r²SCAN", "starting_structure": "a calculated one from the Alexandria database"}, "ground_state": {"method": "r²SCAN", "program": "dft", "energy_above_hull_meV_per_atom": 56, "magnetic_order": "none"}, "notes_on_the_results": {"notes": ["The free electrons' plasma energy is 2.55 eV (3.0 at 10° from c, 2.4 along b and 2.2 nearly perpendicular to the bc plane). The plasmon is given for light polarised in the direction in which the crystal conducts best. That polarisation's ε₁ first rises through zero at 0.57 eV, but with an ε₂ of 64 that is too damped to count as a plasmon. The lowest zero that is sharp, or has little loss, is the plasmon at 13.03 eV.", "For light polarised in the direction in which the crystal conducts best, the ε₂ of the transitions between bands is already over 1 at 0.3 eV, the lowest energy that is looked at, so no onset is given. A clear window, in which it stays under 1 just above the plasmon, is looked for only where the plasmon lies under 5 eV.", "At 633 nm, depending on the polarisation, the reflectance runs from 45 to 53%, a contrast of 8 points.", "The absorption of a small sphere of it in water has no strong, clear peak between 0.5 and 5 eV, but rises to 55 μm² per μm³ by 5 eV. The sphere's plasmon needs ε₁ near −3.5 and a small ε₂.", "From 0.92 eV to 1.78 eV, ε₁ is negative for one polarisation and positive for another, and that is the widest of several such stretches. But to count as hyperbolic it has to be larger in size than ε₂ in both, and no such range is 0.05 eV wide. Within that stretch it comes nearest at 1.36 eV, where ε is −6.8 + 31i at 11° from c and 13 + 25i at 25° from a."]}, "run_times": {"this_property": ["r²SCAN single point with independent-particle optics (10 atoms, 300 k-points, 150-point k-mesh for the optics, 191 bands, k·p interpolation between the k-points): 34 s on 16 vCPUs (AMD EPYC)."]}}